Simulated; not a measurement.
{"formula": "CoRhPt", "space_group": "C2/m", "property": "plasma frequency and Fermi velocity", "method": {"name": "r²SCAN", "program": "The DFT code and BoltzTraP2 26.3.1", "known_error": "In our tests on 28 metals, its plasma frequencies missed the measured ones by 13% in the median and were mostly too high, most of all in the magnets Fe and FeSn, at 1.7 and 2.6 times the measured."}, "notes": ["BoltzTraP2 interpolated the bands from 1968 irreducible k-points. The sums over the Fermi surface are at 300 K, without spin–orbit coupling. The plasma frequency is Drude's, unscreened. All electrons are taken to have one mean free path λ, which isn't calculated. Correlations that make electrons heavier are left out.", "These are the figures of the magnetic order that is given, and can change much with that order.", "The remaining notes are on the crystal's structure and ground state.", "r²SCAN puts the magnetic metals Cr, Fe and Co too low in energy beside many of their compounds, so one that has been made can seem unstable, most of all where that element is among its competing phases.", "The magnetic orders were compared without spin–orbit coupling, which is strong on Rh, and can change which is lowest.", "r²SCAN can give a metal moments that are too large, or that the real one lacks, and can choose the wrong order."], "structure": {"cell": {"a": 11.379, "b": 2.708, "c": 5.435, "beta": 103.77}, "sites": [["Co", "4i", 0.002, 0, 0.2688], ["Rh", "4i", 0.3408, 0, 0.419], ["Pt", "4i", 0.3444, 0, 0.9213]], "relaxed_in": "r²SCAN", "starting_structure": "a calculated one from the Alexandria database"}, "values": {"plasma_frequency_eV": 6.24, "rms_fermi_velocity_1e5_m_per_s": 5.27, "resistivity_times_mean_free_path_1e-16_ohm_m2": 7.91, "lowest_plasma_frequency_eV": 5.26, "highest_plasma_frequency_eV": 7.08, "resistivity_times_mean_free_path_along_best_axis_1e-16_ohm_m2": 5.8, "resistivity_times_mean_free_path_along_worst_axis_1e-16_ohm_m2": 12.4, "spin_polarisation_of_current_percent": 34}, "ground_state": {"method": "r²SCAN", "program": "dft", "energy_above_hull_meV_per_atom": 24, "magnetic_order": "ferromagnetic"}, "notes_on_the_results": {"notes": ["The plasma frequency is 7.08 eV along b, 6.26 at 2° from c and 5.26 at 2° from the normal to the bc plane, with a root mean square of 6.24.", "The resistivity times λ is 5.80 × 10⁻¹⁶ Ω m² along b, 7.91 at 5° from c and 12.4 at 5° from the normal to the bc plane, with a harmonic mean of 7.91.", "The mean plasma frequency is 5.12 eV for the majority spin and 3.58 eV for the minority spin, which add in squares. In these sums the two spins have 0.20 and 0.53 states per eV and atom, with root-mean-square velocities of 8.22 and 3.55 × 10⁵ m/s. With one relaxation time, the current's spin polarisation is 34%, in favour of the majority spin."]}, "run_times": {"this_property": ["r²SCAN single point with band energies, 9 runs (6 atoms, 1,200 k-points, spin-polarised): from 31 s (bands at 492 k-points) to 60 s (bands at 262 k-points) on 16 vCPUs, summing to 5.7 min.", "BoltzTraP2, band interpolation and Boltzmann transport, 3 runs (6 atoms, 19 bands): from 47 s (770 irreducible k-points) to 54 s (262 irreducible k-points) on 4 vCPUs (AMD EPYC), summing to 2.5 min.", "Together these used 1.7 vCPU-hours."]}}